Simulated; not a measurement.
{"formula": "CaMgMnF6", "space_group": "P-31c", "property": "surface energy and band edges", "of": {"face": "(1 0 -1 1)", "terminations": ["F, with Ca at 0.43 Å and F at 1.02 Å beneath it as cut", "F, with F at 0.60 Å, Mn at 0.69 Å and Ca at 1.04 Å beneath it as cut"]}, "method": {"name": "r²SCAN+U (U = 1.7 eV on Mn) on a slab", "program": "dft"}, "notes": ["The cut isn't flat, but goes round some atoms.", "The cut breaks 7.3 Mn–F (2.15 Å), 5.5 Ca–F (2.25 Å) and 1.8 Mg–F (1.99 Å) bonds per nm², for the two new faces together.", "The slab's two sides differ, so its energy and stress are their means, and any pair of numbers is in the order of the terminations.", "With a U, the d or f electrons at a face may have several states, and no other was sought.", "The slab is bare and stoichiometric. A learned potential (PET-OMat) chose its cut and starting positions, from which r²SCAN+U relaxed it, with its middle held.", "The remaining notes are on the crystal's structure and ground state.", "In our tests on five chlorides and bromides, the gap in r²SCAN with a U was up to 1.5 eV too narrow. We have tested no fluoride, whose gap may be several eV too narrow.", "r²SCAN+U can choose the wrong magnetic order, or give one to a crystal that really has none."], "caution": "Some of these results are doubtful; see the notes after them.", "structure": {"cell": {"a": 5.465, "c": 8.875}, "sites": [["Ca", "2c", "1/3", "2/3", 0.25], ["Mg", "2d", "2/3", "1/3", 0.25], ["Mn", "2b", 0, 0, 0], ["F", "12i", 0.0364, 0.3509, 0.6285]], "relaxed_in": "r²SCAN+U (U = 1.7 eV on Mn)", "starting_structure": "a calculated one from the Alexandria database", "slab": {"atoms": 90, "thickness_A": 20.9, "surface_cell": {"a": 5.47, "b": 10.42, "gamma": 74.8}}}, "values": {"mean_surface_energy_J_per_m2": null, "ionisation_energy_eV": null, "electron_affinity_eV": null}, "ground_state": {"method": "r²SCAN+U", "program": "dft", "energy_above_hull_meV_per_atom": 75, "magnetic_order": "antiferromagnetic", "kind_of_order_is_decided_in_this_method": false}, "notes_on_the_results": {"notes": ["More than 3.5 Å below the face, neighbouring atoms move 1.0 Å against each other as the slab relaxes, so it may no longer be a piece of this crystal. So its figures are unreliable, and none is given as a value.", "The remaining notes are on the crystal's structure and ground state.", "The magnetic order is undecided, since the lowest states are too close to rank with confidence.", "The gap depends on the order: in r²SCAN+U and on the same k-points, another state, with a net moment of 5.0 μB per formula unit, has a gap that is 0.34 eV narrower."], "on_the_method": {"known_error": "None applies, since it gives no value."}}, "run_times": {"this_property": ["The learned potential PET-OMat, first guess at the structure, which DFT may not use (18 atoms): 9 s on 4 vCPUs (Intel Xeon).", "The learned potential PET-OMat, screening and relaxations of candidate slabs, 4 runs: from 1.8 min (at most 96 atoms, 1 face) to 8.0 min (at most 96 atoms, 11 faces) on 16 vCPUs (AMD EPYC), summing to 19 min.", "r²SCAN+U relaxation in a fixed cell, 7 runs (6 k-points, spin-polarised, cell with vacuum): from 61 s (54 atoms, 5 steps) to 4.2 min (54 atoms, 9 steps) on 16 vCPUs, summing to 14 min.", "r²SCAN+U single point, 12 runs (spin-polarised): from 18 s (72 atoms, 3 k-points, cell with vacuum) to 2.5 min (108 atoms, 8 k-points, cell with vacuum) on 16 vCPUs, summing to 14 min.", "r²SCAN+U single point, 2 runs (18 atoms, spin-polarised): 21 s (48 k-points) and 56 s (64 k-points) on 4 vCPUs (Intel Xeon).", "r²SCAN+U single point with band energies, 3 runs (8 k-points, bands at 22 k-points, spin-polarised, cell with vacuum): from 4.0 min (108 atoms) to 5.8 min (90 atoms) on 16 vCPUs, summing to 14 min.", "r²SCAN+U single point with band energies, 2 runs (18 atoms, bands at 1 k-point, spin-polarised): 20 s (24 k-points) and 22 s (48 k-points) on 4 vCPUs (Intel Xeon).", "HSE06 single point (18 atoms, 24 k-points, spin-polarised): 23 s on 16 vCPUs (AMD EPYC).", "HSE06 single point, 2 runs (spin-polarised, cell with vacuum): 2.0 min (72 atoms, 3 k-points) and 2.1 min (54 atoms, 6 k-points) on 16 vCPUs (AMD EPYC).", "Together these used 17 vCPU-hours.", "These runs were for 4 cuts of its faces together."]}}